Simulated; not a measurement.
{"formula": "Na2NpCl5", "space_group": "Cmcm", "property": "magnetic ground state among collinear orders", "method": {"name": "r²SCAN+rVV10", "program": "dft", "known_error": "On compounds of Ce, Yb and the actinides in our tests, it told rightly whether a magnet has a net moment or is an antiferromagnet in 29 of 41, and gave moments to 30 of 43 that have no magnetic order."}, "notes": ["The moments are spins alone, and a site's is that within a sphere whose radius is about 0.4 of its atom's shortest bond.", "The values with spin–orbit coupling rest on a further run, with no atom moved and the spins started along c. All the others leave it out. A small change in an actinide's spin doesn't show that the coupling matters little.", "A partly filled 5f shell has several states in r²SCAN, and a calculation can end in one that is up to 0.1 eV per atom above the lowest, with another gap and another ranking of the magnetic orders.", "The moments on neptunium are the spins alone, without the orbital moment, which opposes the spin and is usually as large or larger. The real moments on neptunium, and their order, may be quite different, or they may vanish.", "r²SCAN puts the filled 5f levels of neptunium too high and the empty ones too low, so the real gap may be much wider than r²SCAN's, as it was by 1.5 to 2 eV in our tests of three dioxides."], "caution": "Some of these results are doubtful; see the notes after them.", "values": {"magnetic_order": "ferromagnetic", "kind_of_order_is_decided_in_this_method": false, "net_moment_μB_per_formula_unit": 4.0, "magnetisation_T": 0.19, "site_moments_μB": {"Np": 3.65}, "with_spin_orbit": {"sizes_of_spin_moments_μB": {"Np": 3.52}, "net_spin_moment_μB_per_formula_unit": 3.88}, "without_it_on_the_same_k_points": {"sizes_of_spin_moments_μB": {"Np": 3.65}, "net_spin_moment_μB_per_formula_unit": 4.0}}, "structure": {"cell": {"a": 5.385, "b": 13.178, "c": 13.746}, "sites": [["Na", "8f", 0, 0.147, 0.0518], ["Np", "4c", 0, 0.8027, 0.25], ["Cl", "4c", 0, 0.2461, 0.25], ["Cl", "8f", 0, 0.0458, 0.621], ["Cl", "8f", 0, 0.3139, 0.581]], "relaxed_in": "r²SCAN+rVV10", "starting_structure": "a calculated one from the Alexandria database"}, "ground_state": {"method": "r²SCAN+rVV10", "program": "dft", "energy_above_hull_meV_per_atom": 108}, "notes_on_the_results": {"notes": ["By their coarse meshes of k-points, the list's energies can be several meV off.", "The magnetic order is undecided, since the lowest states are too close to rank with confidence. One of them has opposed spins and no net moment, and the values are for another. The pairs that Cl bridges at over 140° are Np–Cl–Np at 5.38 Å (149°).", "This is the lowest state found from eight collinear starts. The list's distances and energies, per Np, are from rougher runs with fewer k-points, on the structure relaxed from parallel spins. With the full k-points, and relaxed only where that promised a gain, the best other state lies within 0.1 meV per Np of it. The list leaves out further states, from +220 up."]}}